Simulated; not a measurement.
{"formula": "K5TlBr6", "space_group": "C2/m", "property": "refractive index and optical absorption", "method": {"name": "r²SCAN+rVV10 by independent particles, moved to HSE06's gap, without excitons, local fields, phonons or spin–orbit coupling", "program": "dft", "known_error": "In our tests on 54 crystals with direct gaps over 1.2 eV, it missed the refractive index measured below the gap by 3% on average, while Abbe numbers were about a quarter too high, and absorption near the edge was often only half the measured."}, "notes": ["If p, d or f levels of Tl form a band edge, spin–orbit coupling mixes them, which can shrink the spread between polarisations.", "The onsets share the error of HSE06's gap. In our tests on ten halides of Tl or Pb, HSE06 without spin–orbit coupling missed the measured gap by 0.3 eV on average, either way.", "In our tests on five halides of Tl or Pb, HSE06's gap with the coupling was 0.4 to 1.0 eV narrower than the measured one.", "Coordinates of k are in the reciprocal axes of the conventional cell.", "The remaining notes are on the crystal's structure and ground state.", "Without spin–orbit coupling, the gap in r²SCAN+rVV10 of a halide of Tl or Pb is typically about 10% too narrow.", "With spin–orbit coupling a gap in r²SCAN+rVV10 is usually too narrow, so it needn't be nearer the real one than the gap without."], "caution": "Some of these results are doubtful; see the notes after them.", "structure": {"cell": {"a": 8.028, "b": 13.898, "c": 8.022, "beta": 109.48}, "sites": [["K", "2a", 0, 0, 0], ["K", "4g", 0, 0.3353, 0], ["K", "4h", 0, 0.1671, 0.5], ["Tl", "2d", 0, 0.5, 0.5], ["Br", "4i", 0.2465, 0, 0.7512], ["Br", "8j", 0.2473, 0.1685, 0.2475]], "relaxed_in": "r²SCAN+rVV10", "starting_structure": "a calculated one from the Alexandria database"}, "values": {"refractive_index_at_long_wavelengths": 1.71, "electronic_permittivity": 2.93, "refractive_index_at_589_nm": 1.75, "birefringence_at_long_wavelengths": 0.0, "birefringence_at_589_nm": 0.001, "abbe_number": 28, "onset_of_direct_absorption_at_1_per_μm_eV": 5.08, "onset_above_band_gap_eV": 0.03, "onset_of_direct_absorption_at_10_per_μm_eV": 5.31, "direct_absorption_at_589_nm_per_μm": 0, "efficiency_of_an_ideal_solar_cell_0.5_μm_thick_by_direct_absorption_percent": 0.0}, "ground_state": {"method": "r²SCAN+rVV10", "program": "dft", "energy_above_hull_meV_per_atom": 5, "magnetic_order": "none"}, "notes_on_the_results": {"notes": ["Every transition is moved up by 0.51 eV, which makes the least direct gap 5.05 eV, as in HSE06. That is also its band gap.", "The transition across r²SCAN+rVV10's least direct gap, at the zone-boundary point k = (0, 0, 0.5), is allowed: its Kane energy 2|p|²/m is 1.40 eV, as a mean over polarisations.", "Some polarisation reaches 1 per μm at 5.05 eV, and at 5.28 eV all of them do, a spread of 0.23 eV. The first polarisation lies perpendicular to the ab plane and the last along b, 90° apart.", "Up to 12 eV, the mean ε₂, smoothed by 0.1 eV, has peaks of 2.7 at 5.7 eV, 5.2 at 6.6 eV, 3.6 at 8.5 eV and 3.3 at 10.7 eV.", "Spin–orbit coupling, which is left out, narrows the least direct gap by 0.33 eV, and may move the onsets by as much."]}, "run_times": {"this_property": ["HSE06 single point with band energies (12 atoms, 18 k-points, bands at 4 k-points): 27 s on 16 vCPUs (Intel Xeon).", "r²SCAN+rVV10 single point with independent-particle optics (12 atoms, 36 k-points, 122 bands, k·p interpolation between the k-points): 2.0 min on 4 vCPUs (Intel Xeon).", "r²SCAN+rVV10 single point with independent-particle optics (12 atoms, 36 k-points, 1 k-point for the optics, 39 empty bands): 46 s on 4 vCPUs (Intel Xeon).", "Together these used 18 vCPU-minutes."]}}